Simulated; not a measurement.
{"formula": "TaNi9In2", "space_group": "P4/mmm", "property": "electric field gradients and quadrupole couplings", "method": {"name": "r²SCAN", "program": "our DFT code", "known_error": "In our tests on 74 crystals, none a known magnet or with a U, 83 quadrupole couplings lay typically 10% from the measured ones, but small ones can be far off, and in four salts with nearly degenerate d orbitals Fe's Mössbauer splittings were mostly 1.6 to 3 times too large."}, "notes": ["The gradients are for atoms at rest. Vzz is the tensor's principal value of largest size. A coupling is the size of eQVzz/h, for the isotope's tabulated quadrupole moment Q (Stone, IAEA, INDC(NDS)-0833, 2021). A site's number counts its element's sites in the structure's order.", "Spin–orbit coupling is left out, which can move the gradients at and beside Ta and In. In our tests it moved some heavy elements' by next to nothing, and Bi's in Bi₂Se₃ by over half.", "The gradient at Ni1, Ni2, Ni3 and Ni4 is less sure than the known error says. In our repeats of gradients over 0.3 × 10²¹ V/m² that passed our other checks, our DFT code's and VASP's sizes differed by over a quarter at 17 of 48 sites of Ni and 12 of 44 of Ir, against 4% of all others.", "The gradients are those of the magnetic state, whose order, uneven filling of the orbitals or slight distortion can give a site a gradient or an asymmetry that the structure's symmetry forbids. Where it makes a site's atoms differ, the largest is given. An NQR line leaves out the hyperfine field of that order, which would split it."], "caution": "Some of these results are doubtful; see the notes after them.", "structure": {"cell": {"a": 3.673, "c": 11.005}, "sites": [["Ta", "1a", 0, 0, 0], ["Ni", "1c", 0.5, 0.5, 0], ["Ni", "2e", 0, 0.5, 0.5], ["Ni", "2h", 0.5, 0.5, 0.3316], ["Ni", "4i", 0, 0.5, 0.1592], ["In", "2g", 0, 0, 0.3321]], "relaxed_in": "r²SCAN", "starting_structure": "a calculated one, made by putting other elements into a structure from the Materials Project or the Crystallography Open Database and relaxing it with the learned potential PET-OMat"}, "values": {"sites": {"Ta": {"Vzz_1e21_V_per_m2": 2.84, "asymmetry": 0.0, "isotope": "181Ta", "quadrupole_coupling_size_MHz": 218, "highest_NQR_line_MHz": 46.7}, "Ni1": {"Vzz_1e21_V_per_m2": -4.17, "asymmetry": 0.0, "isotope": "61Ni", "quadrupole_coupling_size_MHz": 16.4, "highest_NQR_line_MHz": 8.18}, "Ni2": {"Vzz_1e21_V_per_m2": -1.51, "asymmetry": 0.09, "isotope": "61Ni", "quadrupole_coupling_size_MHz": 5.93, "highest_NQR_line_MHz": 2.97}, "Ni3": {"Vzz_1e21_V_per_m2": -1.71, "asymmetry": 0.0, "isotope": "61Ni", "quadrupole_coupling_size_MHz": 6.71, "highest_NQR_line_MHz": 3.36}, "Ni4": {"Vzz_1e21_V_per_m2": -3.18, "asymmetry": 0.17, "isotope": "61Ni", "quadrupole_coupling_size_MHz": 12.4, "highest_NQR_line_MHz": 6.25}, "In": {"Vzz_1e21_V_per_m2": 0.56, "asymmetry": 0.0, "Vzz_axis": "along c", "isotope": "115In", "quadrupole_coupling_size_MHz": 10.4, "highest_NQR_line_MHz": 1.73}}}, "ground_state": {"method": "r²SCAN", "program": "our DFT code", "energy_above_hull_meV_per_atom": 23, "magnetic_order": "ferromagnetic", "kind_of_order_is_decided_in_this_method": false}, "notes_on_the_results": {"notes": ["At In, a coarser mesh of k-points changes the gradient by 7%.", "By Löwdin's projections, In's p orbital along the axis of Vzz holds 0.88 electrons, and the two across it 0.85 each on average. These counts move charge from anions to cations, so they compare only between sites with like neighbours, and to about 0.03 electron. In our tests an imbalance of under 0.2 electron followed the gradient poorly.", "At Ta, Ni1, Ni2, Ni3 and Ni4, a coarser mesh of k-points may change the gradient by up to a quarter, or by 0.04 × 10²¹ V/m² where it is small.", "The remaining notes are on the crystal's structure and ground state.", "The magnetic order is undecided, since the lowest states are too close to rank with confidence. DFT often gives a metal weak moments that the real one lacks, so this one's may not be real."]}, "run_times": {"this_property": ["Our DFT code, r²SCAN single point with electric field gradients, 2 runs (12 atoms, spin-polarised): 36 s (588 k-points) and 58 s (1,152 k-points) on 16 vCPUs (AMD EPYC).", "Our DFT code, r²SCAN single point (12 atoms, 784 k-points, spin-polarised): 58 s on 16 vCPUs (AMD EPYC).", "Together these used 41 vCPU-minutes."]}}